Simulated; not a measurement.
{"formula": "Mg5CdS6", "space_group": "C2/m", "property": "shifts of the vibrations at Γ with pressure", "method": {"name": "harmonic modes at Γ, from force constants by perturbation theory in r²SCAN, in cells with 2% less and more volume, with the shape and atoms relaxed", "program": "The DFT code, with our own scripts for the modes and their slopes", "known_error": "In our tests on 14 insulators without moments, half of 62 measured slopes, all under 10 cm⁻¹ per GPa, were met within 0.4, and nine in ten within 1.1."}, "notes": ["A Grüneisen parameter is −d ln ν/d ln V, and a slope is that times the frequency over the bulk modulus, both at zero pressure and 0 K.", "In our tests, two codes' Grüneisen parameters differed by up to 0.15 for lines above 170 cm⁻¹, and mostly by up to 0.4 for those from 90 to 150, and none under 90 was compared. For a line near 90 cm⁻¹ that pressure softens fast, they were −5.9 and −4.4.", "Polar modes are taken at their transverse frequencies.", "The cell's angles change too, so the axes' changes needn't add up to the volume's.", "The remaining notes are on the crystal's structure and ground state.", "The gap in r²SCAN is typically 20 to 30% too narrow, by our tests."], "caution": "Some of these results are doubtful; see the notes after them.", "values": {"highest_mode_slope_cm-1_per_GPa": 4.6, "highest_mode_gruneisen_parameter": 1.1, "least_gruneisen_parameter_of_modes_from_50_cm-1": 0.83, "modes": [{"frequency_cm-1": 103, "symmetry": "Bu", "allowed_in": "infrared", "gruneisen_parameter": 1.5, "slope_cm-1_per_GPa": 2.0, "kinetic_energy_and_motion": "Cd 66%, S 20%"}, {"frequency_cm-1": 109, "symmetry": "Bu", "allowed_in": "infrared", "gruneisen_parameter": 1.5, "slope_cm-1_per_GPa": 2.1, "kinetic_energy_and_motion": "Cd 67%, S 19%"}, {"frequency_cm-1": 110, "symmetry": "Au", "allowed_in": "infrared", "gruneisen_parameter": 1.4, "slope_cm-1_per_GPa": 1.9, "kinetic_energy_and_motion": "Cd 66%, S 19%"}, {"frequency_cm-1": 166, "symmetry": "Bg", "allowed_in": "Raman", "gruneisen_parameter": 1.9, "slope_cm-1_per_GPa": 3.9, "kinetic_energy_and_motion": "S 64%, Mg 36%"}, {"frequency_cm-1": 167, "symmetry": "Bg", "allowed_in": "Raman", "gruneisen_parameter": 2.3, "slope_cm-1_per_GPa": 4.7, "kinetic_energy_and_motion": "S 74%, Mg 26%"}, {"frequency_cm-1": 167, "symmetry": "Ag", "allowed_in": "Raman", "gruneisen_parameter": 2.7, "slope_cm-1_per_GPa": 5.7, "kinetic_energy_and_motion": "S 97%"}, {"frequency_cm-1": 170, "symmetry": "Bu", "allowed_in": "infrared", "gruneisen_parameter": 1.48, "slope_cm-1_per_GPa": 3.1, "kinetic_energy_and_motion": "Mg 72%, S 27%"}, {"frequency_cm-1": 175, "symmetry": "Bg", "allowed_in": "Raman", "gruneisen_parameter": 1.1, "slope_cm-1_per_GPa": 2.4, "kinetic_energy_and_motion": "Mg 82%, S 18%"}, {"frequency_cm-1": 179, "symmetry": "Ag", "allowed_in": "Raman", "gruneisen_parameter": 0.83, "slope_cm-1_per_GPa": 1.9, "kinetic_energy_and_motion": "Mg 65%, S 35%"}, {"frequency_cm-1": 180, "symmetry": "Bg", "allowed_in": "Raman", "gruneisen_parameter": 1.16, "slope_cm-1_per_GPa": 2.6, "kinetic_energy_and_motion": "Mg 76%, S 24%"}, {"frequency_cm-1": 186, "symmetry": "Au", "allowed_in": "infrared", "gruneisen_parameter": 1.73, "slope_cm-1_per_GPa": 4.0, "kinetic_energy_and_motion": "Mg 74%, S 24%"}, {"frequency_cm-1": 193, "symmetry": "Bu", "allowed_in": "infrared", "gruneisen_parameter": 1.56, "slope_cm-1_per_GPa": 3.8, "kinetic_energy_and_motion": "Mg 82%, S 17%"}, {"frequency_cm-1": 200, "symmetry": "Bu", "allowed_in": "infrared", "gruneisen_parameter": 2.69, "slope_cm-1_per_GPa": 6.7, "kinetic_energy_and_motion": "S 72%, Mg 25%"}, {"frequency_cm-1": 208, "symmetry": "Au", "allowed_in": "infrared", "gruneisen_parameter": 2.54, "slope_cm-1_per_GPa": 6.6, "kinetic_energy_and_motion": "S 73%, Mg 27%; stretches Mg–S"}, {"frequency_cm-1": 212, "symmetry": "Bu", "allowed_in": "infrared", "gruneisen_parameter": 2.62, "slope_cm-1_per_GPa": 7.0, "kinetic_energy_and_motion": "Mg 63%, S 36%; stretches Mg–S"}, {"frequency_cm-1": 213, "symmetry": "Au", "allowed_in": "infrared", "gruneisen_parameter": 2.19, "slope_cm-1_per_GPa": 5.8, "kinetic_energy_and_motion": "Mg 62%, S 35%; stretches Mg–S"}, {"frequency_cm-1": 220, "symmetry": "Bg", "allowed_in": "Raman", "gruneisen_parameter": 2.86, "slope_cm-1_per_GPa": 7.8, "kinetic_energy_and_motion": "S 56%, Mg 44%; stretches Mg–S"}, {"frequency_cm-1": 222, "symmetry": "Bu", "allowed_in": "infrared", "gruneisen_parameter": 3.12, "slope_cm-1_per_GPa": 8.7, "kinetic_energy_and_motion": "Mg 59%, S 41%; stretches Mg–S"}, {"frequency_cm-1": 223, "symmetry": "Ag", "allowed_in": "Raman", "gruneisen_parameter": 2.45, "slope_cm-1_per_GPa": 6.8, "kinetic_energy_and_motion": "S 79%, Mg 21%"}, {"frequency_cm-1": 240, "symmetry": "Au", "allowed_in": "infrared", "gruneisen_parameter": 1.84, "slope_cm-1_per_GPa": 5.5, "kinetic_energy_and_motion": "Mg 76%, S 23%; stretches Mg–S"}, {"frequency_cm-1": 243, "symmetry": "Bu", "allowed_in": "infrared", "gruneisen_parameter": 1.57, "slope_cm-1_per_GPa": 4.8, "kinetic_energy_and_motion": "Mg 62%, S 35%"}, {"frequency_cm-1": 249, "symmetry": "Bg", "allowed_in": "Raman", "gruneisen_parameter": 1.22, "slope_cm-1_per_GPa": 3.8, "kinetic_energy_and_motion": "S 50%, Mg 50%"}, {"frequency_cm-1": 256, "symmetry": "Ag", "allowed_in": "Raman", "gruneisen_parameter": 0.96, "slope_cm-1_per_GPa": 3.1, "kinetic_energy_and_motion": "Mg 70%, S 30%"}, {"frequency_cm-1": 259, "symmetry": "Bu", "allowed_in": "infrared", "gruneisen_parameter": 2.27, "slope_cm-1_per_GPa": 7.3, "kinetic_energy_and_motion": "S 75%, Mg 22%; stretches Mg–S"}, {"frequency_cm-1": 263, "symmetry": "Bg", "allowed_in": "Raman", "gruneisen_parameter": 2.49, "slope_cm-1_per_GPa": 8.2, "kinetic_energy_and_motion": "Mg 66%, S 34%; stretches Mg–S"}, {"frequency_cm-1": 271, "symmetry": "Bg", "allowed_in": "Raman", "gruneisen_parameter": 2.3, "slope_cm-1_per_GPa": 7.8, "kinetic_energy_and_motion": "S 81%, Mg 19%; stretches Mg–S"}, {"frequency_cm-1": 272, "symmetry": "Au", "allowed_in": "infrared", "gruneisen_parameter": 1.66, "slope_cm-1_per_GPa": 5.6, "kinetic_energy_and_motion": "S 93%"}, {"frequency_cm-1": 274, "symmetry": "Ag", "allowed_in": "Raman", "gruneisen_parameter": 1.82, "slope_cm-1_per_GPa": 6.2, "kinetic_energy_and_motion": "S 81%, Mg 19%; stretches Mg–S"}, {"frequency_cm-1": 284, "symmetry": "Ag", "allowed_in": "Raman", "gruneisen_parameter": 1.66, "slope_cm-1_per_GPa": 5.9, "kinetic_energy_and_motion": "S 85%, Mg 15%; stretches Mg–S"}, {"frequency_cm-1": 289, "symmetry": "Au", "allowed_in": "infrared", "gruneisen_parameter": 1.74, "slope_cm-1_per_GPa": 6.3, "kinetic_energy_and_motion": "S 89%"}, {"frequency_cm-1": 291, "symmetry": "Bu", "allowed_in": "infrared", "gruneisen_parameter": 2.19, "slope_cm-1_per_GPa": 8.0, "kinetic_energy_and_motion": "S 65%, Mg 34%; stretches Mg–S"}, {"frequency_cm-1": 309, "symmetry": "Ag", "allowed_in": "Raman", "gruneisen_parameter": 1.46, "slope_cm-1_per_GPa": 5.6, "kinetic_energy_and_motion": "S 93%"}, {"frequency_cm-1": 338, "symmetry": "Bu", "allowed_in": "infrared", "gruneisen_parameter": 1.1, "slope_cm-1_per_GPa": 4.6, "kinetic_energy_and_motion": "Mg 96%; stretches Mg–S"}], "bulk_modulus_GPa": 80, "percent_change_of_axes_for_1_percent_of_volume": {"a": 0.33, "b": 0.34, "c": 0.33}}, "structure": {"cell": {"a": 6.436, "b": 11.143, "c": 6.434, "beta": 109.52}, "sites": [["Mg", "2a", 0, 0, 0], ["Mg", "4g", 0, 0.3349, 0], ["Mg", "4h", 0, 0.1674, 0.5], ["Cd", "2d", 0, 0.5, 0.5], ["S", "4i", 0.244, 0, 0.7561], ["S", "8j", 0.2448, 0.1704, 0.2466]], "relaxed_in": "r²SCAN", "starting_structure": "a calculated one from the Alexandria database"}, "ground_state": {"method": "r²SCAN", "program": "dft", "energy_above_hull_meV_per_atom": 26, "magnetic_order": "none"}, "notes_on_the_results": {"notes": ["Those differ slightly, which adds to the error of any difference between the runs, and can by itself fail a check.", "A separate calculation of its harmonic spectrum, by frozen waves, found no imaginary mode at its own wavevectors."]}, "run_times": {"this_property": ["r²SCAN relaxation in a fixed cell, 7 runs (12 atoms, 192 k-points): from 8 s (2 steps) to 13 s (3 steps) on 16 vCPUs (AMD EPYC), summing to 73 s.", "r²SCAN DFPT Γ-point phonons with their ground state (12 atoms, 80 k-points): 5.4 min on 16 vCPUs (AMD EPYC).", "r²SCAN DFPT Γ-point phonons with their ground state, 2 runs (12 atoms, 80 k-points): 20 to 31 s each on 16 vCPUs (AMD EPYC).", "Together these used 2.0 vCPU-hours."]}}